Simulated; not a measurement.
{"formula": "Cr2Zn9Ga3", "space_group": "P-3m1", "property": "magnetocrystalline anisotropy and orbital moments", "method": {"name": "r²SCAN with spin–orbit coupling, in the projected form, by second variation, summed by tetrahedra", "program": "dft", "known_error": "On 20 ferromagnetic metals in our tests, given their measured structures and orders, it had the measured easy direction for 16 and the anisotropy constant within a factor of two for 10, but another order can reverse its sign. r²SCAN has no unique form for spins that can tilt. On 60 random magnets with small cells, in the DFT code but with smearing, older PAW data and coarser k-meshes, the spin–orbit part in its multicollinear form, which we trust less, differed from the projected form's by a median of 21%, and had the other sign for 6. In the projected form, second variation came within 10% of self-consistent runs for 56 of the 58 of those that had both."}, "notes": ["In the calculated order, spins are opposed in all of the Cr–Cr pairs at 5.15 Å and in none at 5.39 Å. The real crystal's pattern can be another.", "The anisotropy is for 0 K, and includes the dipolar energy. We haven't tested the orbital moments against measurements.", "An element's sites are numbered as they come in the structure.", "The remaining notes are on the crystal's structure and ground state.", "r²SCAN puts the magnetic metals Cr, Fe and Co too low in energy beside many of their compounds, so one that has been made can seem unstable, most of all where that element is among its competing phases.", "r²SCAN can give a metal moments that are too large, or that the real one lacks, and can choose the wrong order."], "structure": {"cell": {"a": 5.389, "c": 8.556}, "sites": [["Cr", "2d", "1/3", "2/3", 0.2602], ["Zn", "3e", 0.5, 0, 0], ["Zn", "6i", 0.1597, 0.8403, 0.7565], ["Ga", "3f", 0.5, 0, 0.5]], "relaxed_in": "r²SCAN", "starting_structure": "a guess, made by putting other elements into another crystal's structure, and relaxing or resizing it with learned potentials"}, "values": {"anisotropy_constant_MJ_per_m3": 0.15, "anisotropy_energy_meV_per_magnetic_atom": 0.1, "easy_axis": "c", "direction_is_clear_of_the_k_point_error": false, "orbital_moments_μB": {"spins along c": {"Cr": -0.026}, "spins along a": {"Cr": -0.017}}}, "ground_state": {"method": "r²SCAN", "program": "dft", "energy_above_hull_meV_per_atom": 54, "magnetic_order": "antiferromagnetic"}, "notes_on_the_results": {"notes": ["Spin–orbit coupling is added to the collinear state by second variation. In r²SCAN the spin moments within atomic spheres are Cr ±2.53, Zn2 ±0.04 μB.", "The easy axis comes out as c. Spins at right angles to it, along a, cost 0.100 meV per magnetic atom more, so K = 0.149 MJ/m³, to within about 0.077 from the k-points and how they are summed. K is too near its error, so which direction is easier isn't settled.", "In meV per magnetic atom, the energy along a less that along c is made of +0.106 from spin–orbit coupling in second variation with smearing, +0.007 from removing the smearing and −0.012 from the dipolar fields between the atoms (without a sample's shape). Half the change in each element's spin–orbit energy is Cr −0.005, Zn +0.021, Ga +0.090. That splits what two elements cause together equally between them, and would add up to the first part if second order were exact.", "Orbital moments are means over a site's atoms, projected on orthogonalised (Löwdin) atomic orbitals, in second variation, and positive where parallel to the atom's spin.", "The dipolar part is summed over the spin density of the run without spin–orbit coupling. It leaves out each atom's field on itself, taking an atom to be all the points that lie nearest to it.", "In its projected form, r²SCAN sees the spin density only along the direction that is being tested, so a tilt of the spins away from that direction has no exchange field.", "The finest k-mesh has 6,480 points. The directions' energies are summed on it by tetrahedra, which have no smearing but converge more slowly with the k-mesh. The density, the spin and orbital moments and the elements' shares have a Gaussian smearing of 0.1 eV. The PAW data and the cutoff, of 528 eV, are the defaults of the DFT code."]}, "run_times": {"this_property": ["r²SCAN single point (14 atoms, 240 k-points, spin-polarised): 95 s on 4 vCPUs (Intel Xeon).", "NumPy and SciPy, dipolar sum over the spin density: 20 s on 4 vCPUs (Intel Xeon).", "r²SCAN single point with force-theorem magnetic anisotropy, continued from the converged state, 2 runs (14 atoms, 240 k-points, spin-polarised): 14 min (1,920-point k-mesh for the non-self-consistent bands) and 36 min (6,480-point k-mesh for the non-self-consistent bands) on 4 vCPUs (Intel Xeon).", "Together these used 3.5 vCPU-hours."]}}